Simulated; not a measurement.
{"material": "amorphous Si₇₉B₁₃Mg₈ oxynitride with 59% N", "family": "silicate glasses and oxynitrides", "design": {"base": "Si", "second": "B", "second_percent": 13, "third": "Mg", "third_percent": 8, "fourth": null, "fourth_percent": 0, "nitrogen": 59}, "nominal_atomic_percent": {"B": 5.34, "Mg": 3.29, "N": 34.74, "O": 24.14, "Si": 32.48}, "method": "One cell of this glass, which learned potentials quenched from the melt and DFT then relaxed. One cell's values scatter about the glass's. Springs kept the hot anions from pairing. So fast a quench leaves more disorder than a real glass has, and the composition may really crystallise or unmix. VASP then calculated the cells in r²SCAN+rVV10 at one k-point, without spin. A cell counts as relaxed if no force is over 0.15 eV/Å. A learned potential proposes how the ions follow a strain or a field, and directions in which it slides are pinned. That can leave one cell's modulus a fifth too high. The moduli are Voigt's averages, an upper bound. Neighbours are counted within 1.32 times the cation's usual distance to its three nearest anions, and their means are over the cations. The mean bond length averages each kind of bond's median. The formation energy is from the elements' crystals and molecules, whose runs had their own cutoff and k-meshes, with no correction. The electrons' responses are plain r²SCAN's. The spectrum is of independent electrons on a finer mesh, with the empty bands raised by HSE06's shift. Tauc's line is fitted where α is 30,000 to 200,000 per cm, and no gap is given where it ends well below the cells' lowest transitions. The index is at 633 nm, from ε∞ in a finite field, with that spectrum's dispersion.", "check_against_measurements": {"summary": "Against measurements on dense films and bulk glasses of oxides and oxynitrides, this method's mean error, and its root-mean-square error in a change, were: density 1% low and 5% (45 cases); Young's modulus 18% low and 21% (29 cases); index 1% high and 3% (34 cases); dielectric constant κ 3% low and 37% (76 cases); Tauc gap 13% low and 23% (31 cases, and 1 with no value). Over amorphous materials of all sorts, they were 1% high and 2% for 50 bond lengths, and 1% high and 13% for 53 coordination numbers. No formation energy or thermal conductivity was compared.", "properties": {"density": {"bar": "met", "least_change_taken_as_resolved": "12%"}, "Young's modulus": {"bar": "missed, with an error in a change of 21% (23% among films), against a bar of 11% and 64% for predicting no change", "least_change_taken_as_resolved": "26%"}, "refractive index": {"bar": "missed, with an error in a change of 4.1% among films, against a bar of 3.5% and 19% for predicting no change", "least_change_taken_as_resolved": "7%"}, "dielectric constant κ": {"bar": "missed, with an error in a change of 37% (45% among films), against a bar of 15% and 90% for predicting no change", "least_change_taken_as_resolved": "57%"}, "Tauc gap": {"bar": "missed, with an error in a change of 23%, against a bar of 9% and 39% for predicting no change", "least_change_taken_as_resolved": "26%"}, "mean bond length": {"bar": "missed, with an error in a change of 2.7% among films, against a bar of 2% and 22% for predicting no change", "least_change_taken_as_resolved": "4%"}, "mean coordination number": {"bar": "missed, with an error in a change of 13% (15% among films), against a bar of 10% and 69% for predicting no change", "least_change_taken_as_resolved": "17%"}}}, "caution": "Some of these results are doubtful; see the notes after them.", "atoms_in_the_cell": {"B": 6, "Mg": 3, "N": 34, "O": 25, "Si": 32}, "density_g_per_cm3": 2.579, "youngs_modulus_gpa": 145.031, "mean_coordination": 3.805, "mean_bond_length_angstrom": 1.699, "formation_energy_ev_per_atom": -1.716, "static_dielectric_constant": 6.284, "refractive_index": 1.77, "tauc_gap_ev": 5.243, "bulk_modulus_gpa": 102.571, "shear_modulus_gpa": 57.354, "electronic_dielectric_constant": 3.063, "hse06_gap_between_levels_at_gamma_ev": 3.873, "failures": [], "structure_from_the_learned_potential": {"cubic_cell_side_angstrom": 10.711, "positions_angstrom": {"B": [[9.683, 5.543, 1.371], [7.51, 2.726, 5.033], [9.099, 8.121, 0.787], [4.511, 9.584, 8.307], [10.387, 4.906, 5.594], [7.569, 6.984, 1.214]], "Mg": [[8.862, 10.496, 9.694], [10.68, 2.812, 0.398], [9.235, 7.67, 5.87]], "N": [[0.017, 3.769, 4.738], [6.169, 2.761, 4.406], [3.365, 9.591, 2.53], [0.787, 10.297, 2.982], [8.989, 6.625, 1.013], [1.437, 2.619, 2.608], [9.844, 8.979, 0.038], [3.491, 9.628, 9.074], [0.48, 3.569, 9.213], [1.529, 5.506, 3.324], [1.599, 10.225, 6.023], [4.171, 0.705, 0.415], [9.566, 9.567, 5.065], [1.629, 10.261, 0.339], [8.192, 1.482, 5.429], [9.8, 1.725, 1.851], [1.883, 8.046, 4.478], [2.384, 4.364, 7.843], [5.43, 9.57, 7.338], [10.284, 4.452, 1.735], [4.212, 1.616, 2.978], [8.568, 2.626, 8.015], [0.356, 1.667, 7.062], [10.087, 4.541, 6.989], [2.283, 1.234, 8.766], [0.703, 9.479, 8.45], [7.759, 8.39, 1.409], [7.98, 10.524, 7.838], [4.105, 8.961, 5.093], [10.528, 6.273, 5.24], [2.992, 5.428, 1.094], [6.834, 9.82, 5.33], [1.63, 7.626, 9.982], [7.489, 7.632, 6.941]], "O": [[6.243, 2.041, 7.101], [10.116, 1.295, 9.7], [4.198, 7.509, 0.188], [4.294, 3.557, 6.251], [3.968, 6.807, 3.227], [8.061, 0.038, 3.038], [2.591, 7.893, 7.165], [4.956, 5.923, 7.114], [5.07, 3.682, 1.496], [4.89, 5.059, 9.994], [0.027, 1.171, 4.48], [3.642, 4.056, 3.501], [5.74, 10.142, 2.331], [6.159, 7.128, 9.133], [2.654, 5.728, 5.67], [4.549, 0.87, 5.632], [6.459, 6.299, 0.94], [0.564, 6.531, 7.997], [1.799, 7.843, 1.711], [7.737, 0.258, 0.698], [7.907, 3.908, 5.627], [3.075, 3.204, 10.296], [7.41, 5.131, 7.859], [7.035, 2.346, 2.069], [2.261, 2.298, 5.05]], "Si": [[4.025, 4.238, 0.381], [8.239, 1.334, 1.879], [1.297, 0.249, 7.621], [3.64, 4.969, 6.734], [1.411, 6.415, 4.749], [0.704, 4.904, 8.03], [5.569, 2.711, 2.763], [7.75, 1.356, 7.176], [7.104, 9.278, 7.035], [0.691, 9.139, 10.17], [4.31, 0.195, 1.952], [5.196, 10.088, 5.695], [2.202, 2.985, 8.941], [10.19, 2.302, 8.44], [0.666, 2.34, 5.497], [8.44, 4.106, 7.171], [3.458, 8.314, 3.651], [2.575, 8.832, 5.849], [2.914, 2.559, 3.549], [7.188, 9.87, 1.814], [1.82, 9.514, 1.865], [0.353, 1.242, 2.785], [5.402, 6.541, 10.411], [0.562, 4.13, 3.092], [3.024, 0.18, 10.082], [3.12, 5.46, 2.798], [8.223, 10.585, 4.772], [6.469, 6.462, 7.65], [5.243, 2.332, 5.845], [1.475, 7.863, 8.32], [2.641, 7.066, 0.501], [0.397, 10.145, 4.707]]}}, "structure_relaxed_by_dft": {"cubic_cell_side_angstrom": 10.718, "positions_angstrom": {"B": [[9.698, 5.552, 1.349], [7.519, 2.729, 5.035], [9.11, 8.142, 0.777], [4.532, 9.599, 8.318], [10.383, 4.907, 5.597], [7.569, 6.992, 1.2]], "Mg": [[8.854, 10.524, 9.711], [10.674, 2.806, 0.386], [9.23, 7.682, 5.848]], "N": [[0.003, 3.772, 4.74], [6.174, 2.773, 4.415], [3.359, 9.599, 2.53], [0.781, 10.296, 2.973], [8.996, 6.634, 0.978], [1.436, 2.621, 2.609], [9.847, 9.013, 0.039], [3.523, 9.649, 9.095], [0.49, 3.57, 9.21], [1.52, 5.508, 3.324], [1.599, 10.23, 6.024], [4.166, 0.72, 0.438], [9.58, 9.569, 5.064], [1.638, 10.274, 0.337], [8.186, 1.475, 5.433], [9.804, 1.733, 1.855], [1.878, 8.054, 4.484], [2.4, 4.36, 7.852], [5.436, 9.559, 7.331], [10.287, 4.451, 1.719], [4.212, 1.623, 2.999], [8.574, 2.627, 8.029], [0.349, 1.664, 7.062], [10.103, 4.528, 6.999], [2.283, 1.233, 8.774], [0.72, 9.487, 8.451], [7.763, 8.395, 1.416], [7.992, 10.526, 7.841], [4.107, 8.972, 5.085], [10.53, 6.278, 5.261], [2.985, 5.433, 1.095], [6.846, 9.81, 5.333], [1.638, 7.647, 9.983], [7.504, 7.63, 6.947]], "O": [[6.249, 2.045, 7.113], [10.119, 1.303, 9.708], [4.193, 7.512, 0.185], [4.299, 3.558, 6.247], [3.965, 6.812, 3.232], [8.075, 0.025, 3.043], [2.607, 7.918, 7.176], [4.96, 5.928, 7.115], [5.071, 3.683, 1.505], [4.884, 5.063, 10.0], [0.034, 1.166, 4.475], [3.644, 4.068, 3.505], [5.743, 10.158, 2.352], [6.161, 7.134, 9.139], [2.65, 5.729, 5.676], [4.562, 0.865, 5.643], [6.458, 6.307, 0.939], [0.604, 6.517, 8.007], [1.79, 7.851, 1.712], [7.736, 0.256, 0.701], [7.932, 3.904, 5.635], [3.075, 3.206, 10.311], [7.408, 5.126, 7.873], [7.036, 2.334, 2.08], [2.252, 2.306, 5.055]], "Si": [[4.026, 4.24, 0.389], [8.246, 1.329, 1.889], [1.301, 0.252, 7.623], [3.645, 4.969, 6.734], [1.403, 6.416, 4.754], [0.719, 4.896, 8.031], [5.571, 2.712, 2.779], [7.755, 1.358, 7.189], [7.115, 9.277, 7.044], [0.688, 9.161, 10.175], [4.308, 0.202, 1.972], [5.205, 10.086, 5.691], [2.213, 2.98, 8.953], [10.198, 2.305, 8.438], [0.654, 2.343, 5.499], [8.448, 4.108, 7.185], [3.454, 8.322, 3.649], [2.581, 8.842, 5.851], [2.912, 2.569, 3.556], [7.182, 9.873, 1.819], [1.821, 9.52, 1.858], [0.357, 1.238, 2.776], [5.399, 6.545, 10.417], [0.551, 4.13, 3.092], [3.037, 0.194, 10.097], [3.112, 5.466, 2.8], [8.236, 10.584, 4.785], [6.478, 6.466, 7.654], [5.253, 2.332, 5.852], [1.48, 7.873, 8.325], [2.633, 7.071, 0.501], [0.407, 10.139, 4.702]]}}, "notes_on_the_results": {"known_limit": "Over the 6 cells of amorphous Si₇₉B₁₃Mg₈ oxynitride with 59% N, 5 of the 32 B atoms have only two neighbours. The learned potential's fast quench often leaves such atoms, so boron's coordination here, and the properties that depend on it, needn't be a real glass's. "}, "run_times": ["melt and quench on the learned potential PET-MAD-S 1.6 (with VASP's single points, to correct its pressure), 6 runs (99 to 104 atoms): 5,242 to 5,944 s each on 4 vCPUs (AMD EPYC).", "r²SCAN+rVV10 relaxation in VASP, 6 runs (99 to 104 atoms): 220 to 457 s each on 16 vCPUs (AMD EPYC, Intel Xeon).", "r²SCAN response to a field in VASP, 4 runs (100 to 104 atoms): 680 to 1,444 s each on 16 vCPUs (AMD EPYC, Intel Xeon).", "r²SCAN+rVV10 force constants in VASP, 4 runs (100 to 104 atoms): 413 to 630 s each on 16 vCPUs (AMD EPYC, Intel Xeon).", "r²SCAN+rVV10 elastic constants in VASP, 6 runs (99 to 104 atoms): 578 to 929 s each on 16 vCPUs (AMD EPYC, Intel Xeon).", "HSE06 levels in VASP, 4 runs (100 to 104 atoms): 111 to 143 s each on 16 vCPUs (AMD EPYC).", "r²SCAN optical spectrum in VASP, 4 runs (100 to 104 atoms): 490 to 582 s each on 16 vCPUs (AMD EPYC)."]}